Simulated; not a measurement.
{"formula": "La2Pt4Al3Ge", "space_group": "P-4m2", "property": "relaxed structure and formation energy", "method": {"name": "r²SCAN", "program": "our DFT code", "known_error": "On alloys and other crystals with few anions or none in our tests, it missed measured formation enthalpies by 0.05 eV per atom and volumes by 1.5% on average. Its competing phases and elements may have used any of our builds. Put on one zero, their energies agreed within 0.13 meV per atom in nine of ten, but about one magnetic run in fifty ended in another state."}, "notes": ["A learned potential took the relaxation's first steps, and DFT finished it. No distortion of lower symmetry was looked for, except any that an order of spins or orbitals brings, so the crystal may be unstable against one.", "The values with spin–orbit coupling rest on a further run, with no atom moved. All the others leave it out. In our tests on six compounds, our DFT code and VASP differed by 0.01 eV per atom on average in the coupling's effect on the formation energy.", "The hull is built from a list of measured and predicted phases of these elements, in the same method. Most of those were relaxed by a learned potential and then loosely by DFT, which in a few left the potential's cell as it was.", "In our tests the cohesive energies of 22 transition metals missed by 0.4 eV per atom on average, and a compound carries its elements' errors in proportion.", "The states at the Fermi level are averaged over about 0.1 eV.", "A label such as Pt1 counts that element's sites, in the structure's order.", "The formation energy is relative to double hcp La, fcc Pt, fcc Al and diamond Ge.", "Our list of phases has no other structure of this formula, so none was compared."], "values": {"formation_energy_eV_per_atom": -1.163, "energy_above_hull_meV_per_atom": 24, "cohesive_energy_eV_per_atom": 5.69, "band_gap_eV": 0.0, "states_at_fermi_level_per_eV_per_atom": 0.53, "unenhanced_sommerfeld_coefficient_mJ_per_K2_per_mol_of_atoms": 1.26, "density_g_per_cm3": 10.33, "volume_Å3_per_atom": 19.47, "magnetic_order": "none", "formation_energy_with_spin_orbit_eV_per_atom": -1.146, "band_gap_with_spin_orbit_eV": 0.0, "states_at_fermi_level_with_spin_orbit_per_eV_per_atom": 0.55, "dimensions_of_bonding": 3, "is_polar": false, "nearest_neighbours_Å": {"Pt–Al": 2.51, "Pt–Ge": 2.55, "La–Pt": 3.32}, "neighbours": {"La": "8 Pt (4 at 3.32 and 4 at 3.38 Å), 6 Al (2 at 3.32 and 4 at 3.37 Å) and 2 Ge at 3.32 Å", "Pt1 and Pt2": "4 Al at 2.52 Å, 4 Pt at 3.10 Å and 4 La at 3.38 Å [distorted cuboctahedron]", "Pt3": "3 Al (1 at 2.51 and 2 at 2.55 Å), 2 Ge at 2.55 Å and 4 La at 3.32 Å", "Al1": "4 Pt at 2.55 Å, 4 Ge at 3.10 Å and 4 La at 3.32 Å", "Al2": "5 Pt (1 at 2.51 and 4 at 2.52 Å) and 4 La at 3.37 Å", "Ge": "4 Pt at 2.55 Å, 4 Al at 3.10 Å and 4 La at 3.32 Å"}, "shortest_distances_of_other_pairs_Å": {"Al–Al": 3.98}, "lowest_mixture_of_other_formulas": [{"formula": "LaPt2Al2", "space_group": "I4/mmm", "share_of_atoms": 0.5, "formation_energy_eV_per_atom": -1.206, "structure_is_from": "Alexandria"}, {"formula": "LaPtGe", "space_group": "I4_1md", "share_of_atoms": 0.3, "formation_energy_eV_per_atom": -1.206, "structure_is_from": "the Materials Project"}, {"formula": "PtAl", "space_group": "P2_13", "share_of_atoms": 0.2, "formation_energy_eV_per_atom": -1.11, "structure_is_from": "the Materials Project"}], "energy_above_that_mixture_meV_per_atom": 24}, "structure": {"cell": {"a": 4.379, "c": 10.155}, "sites": [["La", "2g", 0, 0.5, 0.2538], ["Pt", "1a", 0, 0, 0], ["Pt", "1b", 0.5, 0.5, 0], ["Pt", "2g", 0, 0.5, 0.6296], ["Al", "1c", 0.5, 0.5, 0.5], ["Al", "2g", 0, 0.5, 0.8765], ["Ge", "1d", 0, 0, 0.5]], "relaxed_in": "r²SCAN", "before_relaxation": {"source": "a calculated one from the Alexandria database", "space_group": "P-4m2", "cell": {"a": 4.383, "c": 10.268}, "sites": [["La", "2g", 0, 0.5, 0.2544], ["Pt", "1a", 0, 0, 0], ["Pt", "1b", 0.5, 0.5, 0], ["Pt", "2g", 0, 0.5, 0.6308], ["Al", "1c", 0.5, 0.5, 0.5], ["Al", "2g", 0, 0.5, 0.8757], ["Ge", "1d", 0, 0, 0.5]]}}, "notes_on_the_results": {"notes": ["No lower state came from starting with parallel or opposed spins."]}, "run_times": {"relaxation_and_ground_state": ["The learned potential PET-MAD, first guess at the structure, which DFT may not use (10 atoms): 11 s on 4 vCPUs (AMD EPYC).", "Our DFT code, r²SCAN single point, 8 runs (10 atoms): from 11 s (192 k-points, light settings) to 34 s (192 k-points, spin-polarised, light settings) on 4 vCPUs (AMD EPYC), summing to 2.9 min.", "Our DFT code, r²SCAN single point, 4 runs (20 atoms, spin-polarised, light settings): from 17 s (98 k-points) to 28 s (96 k-points) on 16 vCPUs (AMD EPYC), summing to 81 s.", "Our DFT code, r²SCAN relaxation (10 atoms, 196 k-points, 7 steps): 35 s on 4 vCPUs (AMD EPYC).", "Our DFT code, r²SCAN relaxation (10 atoms, 432 k-points, 5 steps): 18 s on 16 vCPUs (AMD EPYC).", "Our DFT code, r²SCAN single point with band energies (10 atoms, 256 k-points, bands at 115 k-points): 12 s on 16 vCPUs (AMD EPYC).", "Our DFT code, r²SCAN single point with density of states (10 atoms, 147 k-points, 1,176-point k-mesh for the density of states): 13 s on 16 vCPUs (AMD EPYC).", "Our DFT code, r²SCAN+SOC single point with density of states (10 atoms, 147 k-points, 1,176-point k-mesh for the density of states): 34 s on 16 vCPUs (AMD EPYC).", "Together these used 57 vCPU-minutes."]}}